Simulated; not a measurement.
{"series": "A free film of a compound in the phase monoclinic (P2₁/c) with (-111) faces, 6 layers of cations thick, at its crystal's own lattice, bare, doped with 1 × (1 Ti for the host's cation) in the cell", "what_changes": "the compound", "about": "These values are gathered from the members' own records, and the series may have further members that aren't given here. A pair of members is compared in the methods that have both. The methods disagree on it if two put it in opposite orders, each by more than any stated margin, and it's otherwise too close to tell if one is within that margin. Signs are counted likewise. A percentage is null where the mean size is within the margin. Agreement between methods doesn't show that they're right.", "quantities": [{"quantity": "the segregation energy from the middle to the top layer, in eV for each atom of the first-named dopant", "methods_and_checks": ["Single points, in VASP unless another code is named, on r²SCAN+rVV10 structures that the learned potential PET-MAD searched, at 0 K with static nuclei. One-shot HSE06 is HSE06's energy and levels on r²SCAN+rVV10's orbitals, without self-consistency. Each member is in the lowest form that was found to keep its phase and its dopants' depth, and their sites in those needn't be alike. r²SCAN+rVV10's segregation energies, against 4 estimated from annealed surfaces (Y in ZrO2 and Al2O3, Ca in MgO and Mg in Al2O3): 143% off on average (our mark is 50%), and 3 are too large in size; 4 of 4 have the right sign. This missed our marks. Their trends across dopants, and the solution energies, are unchecked. A search with twice the effort, from another seed, found a lower form, by over 0.05 eV a cell, in 3 of 35 of the dopants' depths that keep their phase. The largest gain was 1.05 eV a cell, or 70% of their mean solution energy."], "members": [{"member": "HfO2", "r²SCAN+rVV10": -0.275, "r²SCAN": -0.258, "PBEsol": -0.242, "LDA": -0.243, "one-shot HSE06": -0.274}, {"member": "ZrO2", "r²SCAN+rVV10": -0.168, "r²SCAN": -0.172, "PBEsol": -0.18, "LDA": -0.17, "one-shot HSE06": -0.228}, {"member": "Hf0.5Zr0.5O2", "r²SCAN+rVV10": -0.269, "r²SCAN": -0.262, "PBEsol": -0.245, "LDA": -0.234, "one-shot HSE06": -0.29}], "agreement": {"margin": 0.03, "all methods": {"on_each_member's_sign": {"agree": 3, "disagree": 0}, "on_each_pair's_order": {"agree": 2, "disagree": 0, "too_close_to_tell": 1}}, "r²SCAN against r²SCAN+rVV10": {"on_each_member's_sign": {"agree": 3, "disagree": 0}, "on_each_pair's_order": {"agree": 2, "disagree": 0, "too_close_to_tell": 1}, "mean_difference": 0.00667, "mean_absolute_difference_as_percent_of_the_mean_size": 3.9, "mean_absolute_difference_in_changes_between_members_as_percent_of_their_mean_size": 19.6}, "PBEsol against r²SCAN+rVV10": {"on_each_member's_sign": {"agree": 3, "disagree": 0}, "on_each_pair's_order": {"agree": 2, "disagree": 0, "too_close_to_tell": 1}, "mean_difference": 0.015, "mean_absolute_difference_as_percent_of_the_mean_size": 9.7, "mean_absolute_difference_in_changes_between_members_as_percent_of_their_mean_size": 42.1}, "LDA against r²SCAN+rVV10": {"on_each_member's_sign": {"agree": 3, "disagree": 0}, "on_each_pair's_order": {"agree": 2, "disagree": 0, "too_close_to_tell": 1}, "mean_difference": 0.0217, "mean_absolute_difference_as_percent_of_the_mean_size": 9.7, "mean_absolute_difference_in_changes_between_members_as_percent_of_their_mean_size": 34.6}, "one-shot HSE06 against r²SCAN+rVV10": {"on_each_member's_sign": {"agree": 3, "disagree": 0}, "on_each_pair's_order": {"agree": 2, "disagree": 0, "too_close_to_tell": 1}, "mean_difference": -0.0267, "mean_absolute_difference_as_percent_of_the_mean_size": 11.5, "mean_absolute_difference_in_changes_between_members_as_percent_of_their_mean_size": 57.0}}}, {"quantity": "the segregation energy from the middle to the second layer, in eV for each atom of the first-named dopant", "methods_and_checks": ["Single points, in VASP unless another code is named, on r²SCAN+rVV10 structures that the learned potential PET-MAD searched, at 0 K with static nuclei. One-shot HSE06 is HSE06's energy and levels on r²SCAN+rVV10's orbitals, without self-consistency. Each member is in the lowest form that was found to keep its phase and its dopants' depth, and their sites in those needn't be alike. r²SCAN+rVV10's segregation energies, against 4 estimated from annealed surfaces (Y in ZrO2 and Al2O3, Ca in MgO and Mg in Al2O3): 143% off on average (our mark is 50%), and 3 are too large in size; 4 of 4 have the right sign. This missed our marks. Their trends across dopants, and the solution energies, are unchecked. A search with twice the effort, from another seed, found a lower form, by over 0.05 eV a cell, in 3 of 35 of the dopants' depths that keep their phase. The largest gain was 1.05 eV a cell, or 70% of their mean solution energy."], "members": [{"member": "HfO2", "r²SCAN+rVV10": 0.008, "r²SCAN": 0.025, "PBEsol": 0.017, "LDA": -0.003, "one-shot HSE06": 0.035}, {"member": "ZrO2", "r²SCAN+rVV10": 0.004, "r²SCAN": 0.007, "PBEsol": 0.009, "LDA": 0.006, "one-shot HSE06": 0.007}, {"member": "Hf0.5Zr0.5O2", "r²SCAN+rVV10": 0.023, "r²SCAN": 0.021, "PBEsol": 0.022, "LDA": 0.026, "one-shot HSE06": 0.015}], "agreement": {"margin": 0.03, "all methods": {"on_each_member's_sign": {"agree": 0, "disagree": 0, "too_close_to_tell": 3}, "on_each_pair's_order": {"agree": 0, "disagree": 0, "too_close_to_tell": 3}}, "r²SCAN against r²SCAN+rVV10": {"on_each_member's_sign": {"agree": 0, "disagree": 0, "too_close_to_tell": 3}, "on_each_pair's_order": {"agree": 0, "disagree": 0, "too_close_to_tell": 3}, "mean_difference": 0.006, "mean_absolute_difference_as_percent_of_the_mean_size": null, "mean_absolute_difference_in_changes_between_members_as_percent_of_their_mean_size": null}, "PBEsol against r²SCAN+rVV10": {"on_each_member's_sign": {"agree": 0, "disagree": 0, "too_close_to_tell": 3}, "on_each_pair's_order": {"agree": 0, "disagree": 0, "too_close_to_tell": 3}, "mean_difference": 0.00433, "mean_absolute_difference_as_percent_of_the_mean_size": null, "mean_absolute_difference_in_changes_between_members_as_percent_of_their_mean_size": null}, "LDA against r²SCAN+rVV10": {"on_each_member's_sign": {"agree": 0, "disagree": 0, "too_close_to_tell": 3}, "on_each_pair's_order": {"agree": 0, "disagree": 0, "too_close_to_tell": 3}, "mean_difference": -0.002, "mean_absolute_difference_as_percent_of_the_mean_size": null, "mean_absolute_difference_in_changes_between_members_as_percent_of_their_mean_size": null}, "one-shot HSE06 against r²SCAN+rVV10": {"on_each_member's_sign": {"agree": 0, "disagree": 0, "too_close_to_tell": 3}, "on_each_pair's_order": {"agree": 0, "disagree": 0, "too_close_to_tell": 3}, "mean_difference": 0.00733, "mean_absolute_difference_as_percent_of_the_mean_size": null, "mean_absolute_difference_in_changes_between_members_as_percent_of_their_mean_size": null}}}, {"quantity": "the segregation energy from the second to the top layer, in eV for each atom of the first-named dopant", "methods_and_checks": ["Single points, in VASP unless another code is named, on r²SCAN+rVV10 structures that the learned potential PET-MAD searched, at 0 K with static nuclei. One-shot HSE06 is HSE06's energy and levels on r²SCAN+rVV10's orbitals, without self-consistency. Each member is in the lowest form that was found to keep its phase and its dopants' depth, and their sites in those needn't be alike. r²SCAN+rVV10's segregation energies, against 4 estimated from annealed surfaces (Y in ZrO2 and Al2O3, Ca in MgO and Mg in Al2O3): 143% off on average (our mark is 50%), and 3 are too large in size; 4 of 4 have the right sign. This missed our marks. Their trends across dopants, and the solution energies, are unchecked. A search with twice the effort, from another seed, found a lower form, by over 0.05 eV a cell, in 3 of 35 of the dopants' depths that keep their phase. The largest gain was 1.05 eV a cell, or 70% of their mean solution energy."], "members": [{"member": "HfO2", "r²SCAN+rVV10": -0.283, "r²SCAN": -0.283, "PBEsol": -0.259, "LDA": -0.239, "one-shot HSE06": -0.308}, {"member": "ZrO2", "r²SCAN+rVV10": -0.172, "r²SCAN": -0.179, "PBEsol": -0.189, "LDA": -0.175, "one-shot HSE06": -0.235}, {"member": "Hf0.5Zr0.5O2", "r²SCAN+rVV10": -0.291, "r²SCAN": -0.283, "PBEsol": -0.267, "LDA": -0.261, "one-shot HSE06": -0.305}], "agreement": {"margin": 0.03, "all methods": {"on_each_member's_sign": {"agree": 3, "disagree": 0}, "on_each_pair's_order": {"agree": 2, "disagree": 0, "too_close_to_tell": 1}}, "r²SCAN against r²SCAN+rVV10": {"on_each_member's_sign": {"agree": 3, "disagree": 0}, "on_each_pair's_order": {"agree": 2, "disagree": 0, "too_close_to_tell": 1}, "mean_difference": 0.000333, "mean_absolute_difference_as_percent_of_the_mean_size": 2.0, "mean_absolute_difference_in_changes_between_members_as_percent_of_their_mean_size": 12.6}, "PBEsol against r²SCAN+rVV10": {"on_each_member's_sign": {"agree": 3, "disagree": 0}, "on_each_pair's_order": {"agree": 2, "disagree": 0, "too_close_to_tell": 1}, "mean_difference": 0.0103, "mean_absolute_difference_as_percent_of_the_mean_size": 8.7, "mean_absolute_difference_in_changes_between_members_as_percent_of_their_mean_size": 34.5}, "LDA against r²SCAN+rVV10": {"on_each_member's_sign": {"agree": 3, "disagree": 0}, "on_each_pair's_order": {"agree": 2, "disagree": 0, "too_close_to_tell": 1}, "mean_difference": 0.0237, "mean_absolute_difference_as_percent_of_the_mean_size": 10.3, "mean_absolute_difference_in_changes_between_members_as_percent_of_their_mean_size": 39.5}, "one-shot HSE06 against r²SCAN+rVV10": {"on_each_member's_sign": {"agree": 3, "disagree": 0}, "on_each_pair's_order": {"agree": 2, "disagree": 0, "too_close_to_tell": 1}, "mean_difference": -0.034, "mean_absolute_difference_as_percent_of_the_mean_size": 13.7, "mean_absolute_difference_in_changes_between_members_as_percent_of_their_mean_size": 41.2}}}, {"quantity": "the solution energy in the middle, against the dopants' and the host's own compounds, in eV for each atom of the first-named dopant", "methods_and_checks": ["Single points, in VASP unless another code is named, on r²SCAN+rVV10 structures that the learned potential PET-MAD searched, at 0 K with static nuclei. One-shot HSE06 is HSE06's energy and levels on r²SCAN+rVV10's orbitals, without self-consistency. Each member is in the lowest form that was found to keep its phase and its dopants' depth, and their sites in those needn't be alike. r²SCAN+rVV10's segregation energies, against 4 estimated from annealed surfaces (Y in ZrO2 and Al2O3, Ca in MgO and Mg in Al2O3): 143% off on average (our mark is 50%), and 3 are too large in size; 4 of 4 have the right sign. This missed our marks. Their trends across dopants, and the solution energies, are unchecked. A search with twice the effort, from another seed, found a lower form, by over 0.05 eV a cell, in 3 of 35 of the dopants' depths that keep their phase. The largest gain was 1.05 eV a cell, or 70% of their mean solution energy."], "members": [{"member": "HfO2", "r²SCAN+rVV10": 0.326, "r²SCAN": 0.314, "PBEsol": 0.28, "LDA": 0.34, "one-shot HSE06": 0.372}, {"member": "ZrO2", "r²SCAN+rVV10": 0.394, "r²SCAN": 0.387, "PBEsol": 0.349, "LDA": 0.405, "one-shot HSE06": 0.45}, {"member": "Hf0.5Zr0.5O2", "r²SCAN+rVV10": 0.341, "r²SCAN": 0.339, "PBEsol": 0.301, "LDA": 0.347, "one-shot HSE06": 0.405}], "agreement": {"margin": 0.03, "all methods": {"on_each_member's_sign": {"agree": 3, "disagree": 0}, "on_each_pair's_order": {"agree": 2, "disagree": 0, "too_close_to_tell": 1}}, "r²SCAN against r²SCAN+rVV10": {"on_each_member's_sign": {"agree": 3, "disagree": 0}, "on_each_pair's_order": {"agree": 2, "disagree": 0, "too_close_to_tell": 1}, "mean_difference": -0.007, "mean_absolute_difference_as_percent_of_the_mean_size": 2.0, "mean_absolute_difference_in_changes_between_members_as_percent_of_their_mean_size": 14.7}, "PBEsol against r²SCAN+rVV10": {"on_each_member's_sign": {"agree": 3, "disagree": 0}, "on_each_pair's_order": {"agree": 2, "disagree": 0, "too_close_to_tell": 1}, "mean_difference": -0.0437, "mean_absolute_difference_as_percent_of_the_mean_size": 12.3, "mean_absolute_difference_in_changes_between_members_as_percent_of_their_mean_size": 8.8}, "LDA against r²SCAN+rVV10": {"on_each_member's_sign": {"agree": 3, "disagree": 0}, "on_each_pair's_order": {"agree": 2, "disagree": 0, "too_close_to_tell": 1}, "mean_difference": 0.0103, "mean_absolute_difference_as_percent_of_the_mean_size": 2.9, "mean_absolute_difference_in_changes_between_members_as_percent_of_their_mean_size": 11.8}, "one-shot HSE06 against r²SCAN+rVV10": {"on_each_member's_sign": {"agree": 3, "disagree": 0}, "on_each_pair's_order": {"agree": 2, "disagree": 0, "too_close_to_tell": 1}, "mean_difference": 0.0553, "mean_absolute_difference_as_percent_of_the_mean_size": 15.6, "mean_absolute_difference_in_changes_between_members_as_percent_of_their_mean_size": 26.5}}}, {"quantity": "the solution energy in the top layer, against the dopants' and the host's own compounds, in eV for each atom of the first-named dopant", "methods_and_checks": ["Single points, in VASP unless another code is named, on r²SCAN+rVV10 structures that the learned potential PET-MAD searched, at 0 K with static nuclei. One-shot HSE06 is HSE06's energy and levels on r²SCAN+rVV10's orbitals, without self-consistency. Each member is in the lowest form that was found to keep its phase and its dopants' depth, and their sites in those needn't be alike. r²SCAN+rVV10's segregation energies, against 4 estimated from annealed surfaces (Y in ZrO2 and Al2O3, Ca in MgO and Mg in Al2O3): 143% off on average (our mark is 50%), and 3 are too large in size; 4 of 4 have the right sign. This missed our marks. Their trends across dopants, and the solution energies, are unchecked. A search with twice the effort, from another seed, found a lower form, by over 0.05 eV a cell, in 3 of 35 of the dopants' depths that keep their phase. The largest gain was 1.05 eV a cell, or 70% of their mean solution energy."], "members": [{"member": "HfO2", "r²SCAN+rVV10": 0.052, "r²SCAN": 0.056, "PBEsol": 0.038, "LDA": 0.097, "one-shot HSE06": 0.099}, {"member": "ZrO2", "r²SCAN+rVV10": 0.226, "r²SCAN": 0.215, "PBEsol": 0.169, "LDA": 0.236, "one-shot HSE06": 0.221}, {"member": "Hf0.5Zr0.5O2", "r²SCAN+rVV10": 0.072, "r²SCAN": 0.076, "PBEsol": 0.056, "LDA": 0.112, "one-shot HSE06": 0.114}], "agreement": {"margin": 0.03, "all methods": {"on_each_member's_sign": {"agree": 3, "disagree": 0}, "on_each_pair's_order": {"agree": 2, "disagree": 0, "too_close_to_tell": 1}}, "r²SCAN against r²SCAN+rVV10": {"on_each_member's_sign": {"agree": 3, "disagree": 0}, "on_each_pair's_order": {"agree": 2, "disagree": 0, "too_close_to_tell": 1}, "mean_difference": -0.001, "mean_absolute_difference_as_percent_of_the_mean_size": 5.4, "mean_absolute_difference_in_changes_between_members_as_percent_of_their_mean_size": 8.6}, "PBEsol against r²SCAN+rVV10": {"on_each_member's_sign": {"agree": 3, "disagree": 0}, "on_each_pair's_order": {"agree": 2, "disagree": 0, "too_close_to_tell": 1}, "mean_difference": -0.029, "mean_absolute_difference_as_percent_of_the_mean_size": 24.9, "mean_absolute_difference_in_changes_between_members_as_percent_of_their_mean_size": 24.7}, "LDA against r²SCAN+rVV10": {"on_each_member's_sign": {"agree": 3, "disagree": 0}, "on_each_pair's_order": {"agree": 2, "disagree": 0, "too_close_to_tell": 1}, "mean_difference": 0.0317, "mean_absolute_difference_as_percent_of_the_mean_size": 27.1, "mean_absolute_difference_in_changes_between_members_as_percent_of_their_mean_size": 20.1}, "one-shot HSE06 against r²SCAN+rVV10": {"on_each_member's_sign": {"agree": 3, "disagree": 0}, "on_each_pair's_order": {"agree": 2, "disagree": 0, "too_close_to_tell": 1}, "mean_difference": 0.028, "mean_absolute_difference_as_percent_of_the_mean_size": 26.9, "mean_absolute_difference_in_changes_between_members_as_percent_of_their_mean_size": 29.9}}}, {"quantity": "the change in the top's vacuum level over the bottom's, with the dopants in the top layer, in eV", "methods_and_checks": ["Single points, in VASP unless another code is named, on r²SCAN+rVV10 structures that the learned potential PET-MAD searched, at 0 K with static nuclei. One-shot HSE06 is HSE06's energy and levels on r²SCAN+rVV10's orbitals, without self-consistency. Each member is in the lowest form that was found to keep its phase and its dopants' depth, and their sites in those needn't be alike. It hasn't been checked against measurements. A search with twice the effort, from another seed, found a lower form, by over 0.05 eV a cell, in 3 of 35 of the dopants' depths that keep their phase. The largest gain was 1.05 eV a cell, or 70% of their mean solution energy. A doped film often has several nearly tied forms, and which is lowest can change the vacuum's step by 1 eV, or as much as its whole size."], "members": [{"member": "HfO2", "r²SCAN+rVV10": 0.15, "r²SCAN": 0.15, "PBEsol": 0.14, "LDA": 0.14}, {"member": "ZrO2", "r²SCAN+rVV10": 0.2, "r²SCAN": 0.21, "PBEsol": 0.19, "LDA": 0.19}, {"member": "Hf0.5Zr0.5O2", "r²SCAN+rVV10": 0.18, "r²SCAN": 0.18, "PBEsol": 0.17, "LDA": 0.17}], "agreement": {"margin": 0.05, "all methods": {"on_each_member's_sign": {"agree": 3, "disagree": 0}, "on_each_pair's_order": {"agree": 0, "disagree": 0, "too_close_to_tell": 3}}, "r²SCAN against r²SCAN+rVV10": {"on_each_member's_sign": {"agree": 3, "disagree": 0}, "on_each_pair's_order": {"agree": 0, "disagree": 0, "too_close_to_tell": 3}, "mean_difference": 0.00333, "mean_absolute_difference_as_percent_of_the_mean_size": 1.9, "mean_absolute_difference_in_changes_between_members_as_percent_of_their_mean_size": null}, "PBEsol against r²SCAN+rVV10": {"on_each_member's_sign": {"agree": 3, "disagree": 0}, "on_each_pair's_order": {"agree": 0, "disagree": 0, "too_close_to_tell": 3}, "mean_difference": -0.01, "mean_absolute_difference_as_percent_of_the_mean_size": 5.7, "mean_absolute_difference_in_changes_between_members_as_percent_of_their_mean_size": null}, "LDA against r²SCAN+rVV10": {"on_each_member's_sign": {"agree": 3, "disagree": 0}, "on_each_pair's_order": {"agree": 0, "disagree": 0, "too_close_to_tell": 3}, "mean_difference": -0.01, "mean_absolute_difference_as_percent_of_the_mean_size": 5.7, "mean_absolute_difference_in_changes_between_members_as_percent_of_their_mean_size": null}}}]}